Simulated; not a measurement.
{"material": "A free film of non-polar orthorhombic (Pbcn) Hf0.5Zr0.5O2 with (100) faces, 6 layers of cations thick, at +3% biaxial strain, bare", "series": ["A free film of non-polar orthorhombic (Pbcn) Hf0.5Zr0.5O2 with (100) faces, 6 layers of cations thick, bare. What changes is the strain.", "A free film of Hf0.5Zr0.5O2 with faces that come from the fluorite cube's {100}, 6 layers of cations thick, at +3% biaxial strain, bare. What changes is the phase and its face.", "A free film of a compound in the phase non-polar orthorhombic (Pbcn) with (100) faces, 6 layers of cations thick, at +3% biaxial strain, bare. What changes is the compound."], "method": "Plane-wave PAW DFT in VASP 6.6.1, with static nuclei and a 600 eV cutoff, on a neutral periodic film of Hf6Zr6O24 with 14 Å of vacuum and a dipole correction. It was cut from the crystal's r²SCAN+rVV10 structure (indexed on a cell of 4.949, 5.694 and 5.209 Å at 90.0°, 90.0° and 90.0°), with a face of 5.365 × 5.865 Å at 90.0°. Hf and Zr fill alternate planes, which cross the film. Energies are on a 2×2 k-mesh that is shifted off Γ. Levels are on a 2×2 one with Γ, which can miss a band's edge, and so are HSE06's energies, as differences from r²SCAN+rVV10's. One-shot HSE06 is HSE06's energy and levels on r²SCAN+rVV10's orbitals, without self-consistency. There is no vibrational energy, substrate or electrode. The learned potential PET-MAD, with an electrostatic term of ours, relaxed 197 arrangements of a face on 1 cut between the layers of cations, with the inside held, and then 10 whole films. It also relaxed 25 starts made from the forms that like films take at another thickness or strain, in a smaller cell or in a like compound, or from its own with Hf and Zr exchanged. With steps from PET-MAD, r²SCAN+rVV10 relaxed 3 structures, and this is the lowest that keeps the phase. The others ended +0.01 and -0.83 eV from it. No larger cell was searched, and no other phase unless this film or a like one fell into it. Every atom was free, with no symmetry. The other functionals' values are single points on that structure and on its crystal's. By our own marks, a film keeps its phase if at most a twentieth of its middle layers' bonds break, as few are new, and as vectors they lie within 0.35 Å of the crystal's on average. A bond that moves by over 1.2 Å counts as broken.", "known_errors": ["r²SCAN+rVV10's bare surface energies, as means over Wulff shapes, against 17 measured on oxides, nearly all by calorimetry on powders: 28% off on average (our mark is 25%), and 7 are too large in size; the changes between them are 79% off (mark 50%), and 37 of 49 go the right way. This missed our marks. The measurements disagree too: monoclinic ZrO2 has 3.45 J/m² by its heat of solution (Radha et al., 2009), and 1.93 by that of adsorbing water (Drazin and Castro, 2015).", "r²SCAN+rVV10's shifts of the outer atoms, against 18 from diffraction on TiO2, Al2O3, MgO and ZnO: 64% off on average (our mark is 40%), and 12 are too large in size; 16 of 18 have the right sign. This missed our marks.", "The crystals' ionisation energies in HSE06, one-shot or self-consistent, against 9 from photoemission on oxides and GaN: 7% off on average (our mark is 10%), and 3 are too large in size; the changes between them are 71% off (mark 50%), and 24 of 27 go the right way. This missed our marks.", "A search with twice the effort, from another seed, found a lower form, by over 0.02 J/m², in 0 of 40 bare films that keep their phase. The largest gain was 0.00 J/m², or 0% of their mean surface energy.", "The records give the forms so found, but a film with no such start may have missed as much.", "In PBEsol, Quantum ESPRESSO's energies for each area differ from VASP's by 1.1% on average, in 82 of our bare films.", "On average over the 306 of our bare Hf0.5Zr0.5O2 films that had both, one-shot HSE06 differs from self-consistent HSE06 by 0.2% in the energy for each area, +0.05 eV (+0.6%) in the ionisation energy and +0.13 eV (+2.4%) in the gap."], "doubts": ["Some of these results are doubtful; see the notes after them."], "thickness_at_the_crystal's_density_nm": 1.43, "r²SCAN+rVV10_phase": "Of the 36 bonds that its middle has as cut, it has broken 0, and it has made 0 new. As vectors they lie 0.03 Å from the crystal's. The coordination there is 5.9. So it keeps its phase. It is only metastable, as another film that was found lies 0.83 eV a cell (69 meV per cation) lower in r²SCAN+rVV10, at the same lattice. Of the 36 bonds that that one's middle has as cut, it has broken 24, and it has made 9 new. As vectors they lie 1.66 Å from the crystal's. The coordination there is 5.9. So it has left its phase, as it was cut. Of the compound's crystals that we calculated, each turned and strained to fit, the nearest to its middle is monoclinic (P2₁/c), with the atoms a root-mean-square 0.99 Å off, and the next is antipolar orthorhombic (Pbca), at 1.03 Å. That is no close fit.", "energies": {"about": "The film's energy over that of its crystal under the same strain, for the area of its two faces, so it's their mean.", "surface_energy_J_per_m2": {"r²SCAN+rVV10": 1.979, "r²SCAN": 1.761, "PBEsol": 1.592, "LDA": 1.777, "one-shot HSE06": 1.608, "HSE06": 1.603, "spread_as_percent_of_the_main_value": 20}, "the_compound's_usual_phase": "monoclinic (P2₁/c)", "the_film's_energy_over_that_phase's_crystal_meV_per_cation": {"r²SCAN+rVV10": 811.3, "r²SCAN": 707.1, "PBEsol": 698.7, "LDA": 827.9, "one-shot HSE06": 634.9, "HSE06": 635.3}, "its_own_crystal's_part_of_that_meV_per_cation": {"r²SCAN+rVV10": 163.5, "r²SCAN": 130.6, "PBEsol": 177.7, "LDA": 246.2, "one-shot HSE06": 108.5, "HSE06": 110.4}}, "r²SCAN+rVV10_stress": {"about": "The film's stress beyond its crystal's, as the mean of its two faces. It's positive where a face would shrink, and x is along the cell's first axis.", "surface_stress_N_per_m": {"xx": -4.3, "yy": -1.55, "xy": -0.05}, "the_crystal's_own_GPa": {"xx": 5.73, "yy": 3.9, "xy": 0.0}}, "levels_eV": {"the_top's_vacuum_over_the_bottom's": {"r²SCAN+rVV10": 0.0, "r²SCAN": 0.0, "PBEsol": 0.0, "LDA": 0.0, "HSE06": 0.0}, "about_the_edges": "Against the vacuum beside each face. The film's own edges are its last filled and first empty levels, wherever in the film they lie. The crystal's edges are those of the bulk, placed by the mean potential at the middle layers' cations, so they leave out surface states and confinement.", "the_film's_own_edges": {"r²SCAN+rVV10": {"top": {"ionisation_energy": 7.77, "electron_affinity": 3.19}, "bottom": {"ionisation_energy": 7.77, "electron_affinity": 3.19}, "gap": 4.58}, "one-shot HSE06": {"top": {"ionisation_energy": 8.52, "electron_affinity": 2.72}, "bottom": {"ionisation_energy": 8.52, "electron_affinity": 2.72}, "gap": 5.8}, "HSE06": {"top": {"ionisation_energy": 8.52, "electron_affinity": 2.83}, "bottom": {"ionisation_energy": 8.52, "electron_affinity": 2.83}, "gap": 5.69}}, "the_crystal's_edges": {"r²SCAN+rVV10": {"top": {"ionisation_energy": 7.96, "electron_affinity": 3.25}, "bottom": {"ionisation_energy": 7.96, "electron_affinity": 3.25}, "gap": 4.7}, "one-shot HSE06": {"top": {"ionisation_energy": 8.69, "electron_affinity": 2.8}, "bottom": {"ionisation_energy": 8.69, "electron_affinity": 2.81}, "gap": 5.89}, "HSE06": {"top": {"ionisation_energy": 8.69, "electron_affinity": 2.92}, "bottom": {"ionisation_energy": 8.7, "electron_affinity": 2.92}, "gap": 5.78}}}, "r²SCAN+rVV10_structure": {"about": "Coordinations are Hoppe's effective ones, with their weighted bond lengths. An anion's charge is Bader's, with its hydrogens'. A face's anions are those down to 1.2 Å under its outer layer of cations.", "space_group_within_0.05_A": "Pc", "its_cut_leaves_two_like_faces": true, "the_crystal": {"coordination": 5.9, "bond_A": 2.1, "bader_charge_e": 2.68, "anions": ["8 O on 3 cations at 2.11 Å, -1.34 e"]}, "layers_of_cations_from_the_top": {"coordination": [4.5, 5.9, 5.9, 5.9, 5.9, 4.5], "bond_A": [2.015, 2.097, 2.1, 2.1, 2.097, 2.015], "bader_charge_e": [2.56, 2.68, 2.68, 2.68, 2.68, 2.56]}, "spacings_between_them_A": [2.379, 2.389, 2.389, 2.389, 2.379], "their_changes_from_the_crystal's_percent": [-0.5, -0.1, -0.1, -0.1, -0.5], "each_face's_anions_and_any_foreign_ones_inside": {"top": ["2 O on 2 cations at 1.96 Å, -1.22 e", "2 O on 3 cations at 2.09 Å, -1.31 e"], "bottom": ["2 O on 2 cations at 1.96 Å, -1.22 e", "2 O on 3 cations at 2.09 Å, -1.31 e"]}, "cell_A": [[5.365, 0.0, 0.0], [0.0, 5.865, 0.0], [0.0, 0.0, 28.1]], "fractional_positions": {"O": "0.0747 0.5830 0.7508; 0.5700 0.4139 0.7501; 0.9242 0.3861 0.6722; 0.4219 0.6139 0.6708; 0.4195 0.1052 0.6684; 0.9232 0.8929 0.6678; 0.5735 0.8873 0.5892; 0.0774 0.1127 0.5888; 0.0772 0.6136 0.5812; 0.5740 0.3842 0.5806; 0.9175 0.3865 0.5043; 0.4137 0.6117 0.5038; 0.4137 0.1117 0.4962; 0.9175 0.8865 0.4957; 0.5740 0.8842 0.4194; 0.0772 0.1136 0.4189; 0.0774 0.6127 0.4112; 0.5735 0.3872 0.4108; 0.9232 0.3929 0.3322; 0.4195 0.6052 0.3316; 0.4219 0.1139 0.3292; 0.9242 0.8861 0.3278; 0.5700 0.9138 0.2499; 0.0746 0.0829 0.2492", "Zr": "0.7796 0.6326 0.7139; 0.7426 0.1624 0.6277; 0.7460 0.6687 0.5426; 0.7460 0.1687 0.4574; 0.7426 0.6624 0.3723; 0.7795 0.1326 0.2861", "Hf": "0.2786 0.3718 0.7105; 0.2408 0.8414 0.6274; 0.2463 0.3356 0.5424; 0.2463 0.8356 0.4576; 0.2408 0.3414 0.3726; 0.2786 0.8717 0.2895"}}, "notes_on_the_results": {"doubts": ["Any faces with which it leaves its phase are passed over, so its faces needn't be those that it has at other thicknesses.", "No barrier towards the lower film was calculated, so this one may only rest on a shoulder on the way there."]}, "run_times": ["a crystal's r²SCAN+rVV10 relaxation in VASP, with steps from PET-MAD, 6 runs (12 to 24 atoms): 246 to 776 s each on 16 vCPUs (AMD EPYC, Intel Xeon).", "a search of the faces with the learned potential PET-MAD, 2 runs (36 atoms): 103 to 186 s each on 16 vCPUs (AMD EPYC, Intel Xeon).", "a film's r²SCAN+rVV10 relaxation in VASP, with steps from PET-MAD, 3 runs (36 atoms): 779 to 1,600 s each on 16 vCPUs (AMD EPYC, Intel Xeon).", "relaxations with the learned potential PET-MAD, 4 runs (36 atoms): 44 to 72 s each on 8 vCPUs (AMD EPYC, Intel Xeon).", "a film's single points in VASP, in r²SCAN+rVV10, r²SCAN, PBEsol and the LDA, with Bader's charges by critic2 (36 atoms): 746 s on 16 vCPUs (AMD EPYC).", "a film's one-shot HSE06 single point in VASP, after one in r²SCAN+rVV10 (36 atoms): 484 s on 16 vCPUs (Intel Xeon).", "a film's HSE06 single point in VASP, after one in r²SCAN+rVV10 (36 atoms): 2,275 s on 32 vCPUs (AMD EPYC).", "a crystal's single points in VASP, in r²SCAN+rVV10, r²SCAN, PBEsol and the LDA, with Bader's charges by critic2, 2 runs (12 atoms): 193 to 195 s each on 8 vCPUs (AMD EPYC).", "a crystal's one-shot HSE06 single point in VASP, after one in r²SCAN+rVV10, 4 runs (12 atoms): 107 to 210 s each on 8 vCPUs (AMD EPYC, Intel Xeon).", "a crystal's HSE06 single point in VASP, after one in r²SCAN+rVV10, 2 runs (12 atoms): 754 to 850 s each on 16 vCPUs (AMD EPYC).", "a crystal's single points in VASP, in r²SCAN+rVV10, r²SCAN, PBEsol and the LDA, with Bader's charges by critic2, 2 runs (12 atoms): 199 to 322 s each on 16 vCPUs (AMD EPYC, Intel Xeon).", "a crystal's HSE06 single point in VASP, after one in r²SCAN+rVV10, 2 runs (12 atoms): 631 to 929 s each on 32 vCPUs (AMD EPYC, Intel Xeon)."]}